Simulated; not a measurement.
{"formula": "LaCo2B2", "space_group": "I4/mmm", "property": "electric field gradients and quadrupole couplings", "method": {"name": "r²SCAN", "program": "dft", "known_error": "In our tests on 74 crystals, 83 quadrupole couplings of various elements lay typically 10% from the measured ones, and within 25% four times in five, though small ones can be far off."}, "notes": ["The gradients are for atoms at rest. Vzz is the tensor's principal value of largest size. A coupling is the size of eQVzz/h, for the isotope's tabulated quadrupole moment Q (Stone, IAEA, INDC(NDS)-0833, 2021)."], "caution": "Some of these results are doubtful; see the notes after them.", "values": {"sites": {"La": {"Vzz_1e21_V_per_m2": -24.3, "asymmetry": 0.0, "isotope": "139La", "quadrupole_coupling_size_MHz": 121, "highest_NQR_line_MHz": 25.9}, "Co": {"Vzz_1e21_V_per_m2": 1.78, "asymmetry": 0.0, "isotope": "59Co", "quadrupole_coupling_size_MHz": 18.0, "highest_NQR_line_MHz": 3.86}, "B": {"Vzz_1e21_V_per_m2": 0.88, "asymmetry": 0.0, "Vzz_axis": "along c", "isotope": "11B", "quadrupole_coupling_size_MHz": 0.861, "highest_NQR_line_MHz": 0.43}}}, "structure": {"cell": {"a": 3.58, "c": 10.29}, "sites": [["La", "2a", 0, 0, 0], ["Co", "4d", 0, 0.5, 0.25], ["B", "4e", 0, 0, 0.3306]], "relaxed_in": "r²SCAN", "starting_structure": "a calculated one from the Materials Project"}, "ground_state": {"method": "r²SCAN", "program": "dft", "energy_above_hull_meV_per_atom": 0, "magnetic_order": "none"}, "notes_on_the_results": {"notes": ["By Löwdin's projections, B's p orbital along the axis of Vzz holds 0.83 electrons, and the two across it 0.90 each on average. These counts move charge from anions to cations, so they compare only between sites with like neighbours, and to about 0.03 electron. So small an imbalance says little about the gradient.", "At La and Co, a coarser mesh of k-points may change the gradient by up to a quarter, or by 0.04 × 10²¹ V/m² where it is small.", "The remaining notes are on the crystal's structure and ground state.", "Learned potentials relaxed some other structures of this formula and put them higher, and DFT didn't calculate them, so one may still be lower."]}, "run_times": {"this_property": ["r²SCAN single point with electric field gradients, 2 runs (5 atoms): 21 s (3,087 k-points) and 28 s (6,561 k-points) on 4 vCPUs (Intel Xeon).", "r²SCAN single point (5 atoms, 1,600 k-points): 11 s on 4 vCPUs (AMD EPYC).", "Together these used 4.0 vCPU-minutes."]}}